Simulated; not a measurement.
{"material": "amorphous SiO₂/largely crystalline HfO₂ with an oxide layer of 50% Dy and 50% V", "family": "dipole layers between amorphous silica and largely crystalline hafnia", "design": {"dopant": "Dy", "codopant": "V", "share": 50}, "added_cations_1e14_per_cm2": {"Dy": 3.63, "V": 3.63}, "method": "Learned potentials made this structure. NEP89 quenched the two films, and PET-MAD relaxed them, and then, with every mass set to 25 u, melted the middle of the stack at 5000 K, held it at 3200 K for 4.5 ps, cooled it to 1400 K in 9 ps and then to 100 K, and relaxed it. r²SCAN in our DFT code at 500 eV (PAW, Γ point, dipole correction) then relaxed it for up to 12 steps, towards 0.12 eV/Å. Atoms tagged 0 stayed where the potentials put them, and those tagged 2 moved as one body. The undoped stacks' and crystalline oxides' values were calculated beforehand in our DFT code, with the same PAW files. A threshold shift is the vacuum step of a blank, which is the same stack with a layer of HfO₂, less this stack's. The learned potential is poor for open 4f shells, so it melted Y in place of Dy, and only the DFT relaxation tells the two apart. There Dy is trivalent, with its 4f electrons held in the core, so their levels are left out of the gap.", "check_against_measurements": "This method missed its check: for six elements, differences between mean shifts were 0.32 V off, where 0.25 was allowed and predicting no change gives 0.44. That supports a large change's direction, and not its size. The other quantities are unchecked. Measured with Dy alone, in other stacks: about −0.25 V from a 1 nm cap, of which an unknown share reached the interface (Van Elshocht et al., Journal of Vacuum Science and Technology B 27, 209, 2009). No measured shift was compared for V.", "limits": "There is no silicon channel, gate metal or fixed charge, and the layer was put at the interface by hand. The potentials have no explicit long-range electrostatics. PET-MAD's energies favour large dipoles more than r²SCAN's do, so it probably exaggerates differences between layers. The slab's free faces can set its gap. The melt's height is fixed by an assumed volume for each oxide, which the added thickness mostly repeats.", "note": "This is one small glass. Its step scatters from glass to glass by 0.6 to 1.2 V, depending on the layer, so only the mean of many is a prediction. A state's shares are as our DFT code divides it among the atoms, and another division would give other shares.", "caution": "Some of these results are doubtful; see the notes after them.", "zero_of_the_shifts": "The blank only adds HfO₂ to HfO₂, which should shift nothing, yet its vacuum step lies 0.26 ± 0.05 V from that of the stack with no layer, for an unknown cause. So the zero of these shifts is unsure by about that much, and those from the blank were mostly more negative than the measured ones.", "threshold_shift_of_all_cells_V": {"mean": -0.297, "standard_error": 0.083, "cells": 126, "mean_from_the_stack_with_no_layer": -0.037}, "r2SCAN": {"vacuum_step_hafnia_less_silica_eV": -0.564, "slab_gap_eV": 2.022, "highest_filled_state_shares": {"O": 0.95, "Si": 0.0, "Hf": 0.05, "Dy": 0.0, "V": 0.0}, "lowest_empty_state_shares": {"O": 0.27, "Si": 0.02, "Hf": 0.01, "Dy": 0.01, "V": 0.7}, "threshold_shift_V": -1.028, "largest_force_left_eV_per_angstrom": 0.082, "dopants": {"Dy": {"effective_coordination_number": 5.67, "oxygen_bond_angstrom": 2.283, "share_of_its_oxygens_on_Si": 0.0, "share_of_its_oxygens_on_Hf": 0.83}, "V": {"effective_coordination_number": 3.62, "oxygen_bond_angstrom": 1.71, "share_of_its_oxygens_on_Si": 0.13, "share_of_its_oxygens_on_Hf": 0.6}}, "Si_O_Si_bridges": 47, "oxygens_on_one_Si": 2, "O_O_bonds": 0}, "structure_from_the_learned_potentials": {"cell_angstrom": [10.5, 10.5, 30.0], "elements": "O O O Si O O Si O O Si Si Si O O Si Si O Si O Si O Si Si Si O O Si O Si O O O Si Si O O Si O O Si O O Si O O O O O O O O O O Si O Si Si O O Si O O O O O O O O Si O O O O O O O Hf Hf Hf Hf Hf Hf O Hf O Hf O O O O Hf O Hf O O O Hf O O Hf O O O O O O Hf Hf O O O O Hf Hf O O O O O O O O O O Hf O O O O O Hf Hf Hf Hf O Hf O Hf O O O O O Hf O Dy V Dy O O O O Dy O O O V Dy O O O O V O O V O O", "tags": "100100001000001110111101111100100010100001000010111100110001100001110101211222212111111212221122221122111111212121212111212221212211222212121221111111111111111111111111", "positions_angstrom": [[7.006, 4.232, 13.776], [1.394, 6.51, 7.61], [8.62, 4.161, 5.352], [0.413, 6.535, 11.207], [8.257, 10.079, 8.892], [5.277, 7.773, 5.824], [3.845, 8.242, 6.392], [9.301, 0.424, 6.79], [5.014, 8.361, 10.343], [4.896, 7.31, 9.103], [1.675, 0.043, 8.978], [8.517, 4.153, 8.48], [9.757, 8.275, 7.524], [2.667, 0.768, 7.941], [8.378, 9.945, 10.523], [7.056, 2.229, 11.159], [5.726, 2.323, 12.09], [6.628, 7.547, 6.678], [4.241, 5.966, 9.78], [2.651, 0.225, 12.025], [4.054, 2.218, 10.098], [7.275, 7.525, 12.269], [4.367, 3.67, 6.395], [4.561, 8.286, 11.913], [9.896, 9.96, 11.141], [9.786, 5.528, 11.814], [8.335, 4.938, 11.357], [0.544, 7.825, 12.23], [2.022, 5.938, 6.227], [6.277, 7.185, 8.245], [7.82, 8.526, 11.111], [3.202, 4.806, 6.26], [3.911, 0.792, 6.93], [8.727, 9.536, 7.442], [6.566, 2.57, 9.648], [3.847, 7.892, 7.996], [0.099, 9.365, 12.478], [3.892, 2.138, 5.972], [4.679, 3.568, 7.984], [0.535, 7.675, 8.33], [0.061, 2.708, 6.521], [8.142, 3.34, 11.638], [7.195, 4.681, 6.023], [7.486, 8.92, 6.61], [1.434, 8.998, 8.574], [0.747, 5.16, 5.51], [4.408, 7.016, 19.199], [3.81, 9.864, 6.149], [10.499, 7.124, 9.762], [7.63, 0.716, 11.2], [5.895, 8.155, 12.821], [3.146, 1.705, 12.432], [7.202, 4.192, 7.56], [10.064, 4.243, 6.172], [7.158, 6.006, 11.739], [3.412, 5.674, 11.169], [5.148, 2.332, 8.913], [7.341, 6.294, 5.961], [0.371, 0.977, 8.777], [4.195, 2.668, 11.655], [2.227, 0.082, 10.482], [2.702, 7.331, 5.638], [9.688, 4.899, 7.623], [8.979, 2.593, 8.597], [5.714, 4.137, 5.545], [1.795, 5.713, 11.024], [1.992, 7.027, 20.237], [8.312, 5.031, 9.763], [9.943, 1.676, 7.645], [3.842, 4.243, 11.788], [5.21, 1.019, 7.926], [3.775, 9.611, 12.353], [9.997, 0.91, 24.648], [4.837, 4.429, 18.833], [9.988, 4.025, 20.97], [1.248, 3.303, 22.632], [3.0, 4.72, 23.113], [1.248, 2.058, 24.22], [8.254, 7.302, 24.223], [1.439, 2.933, 17.19], [6.5, 4.722, 23.112], [8.124, 3.307, 20.536], [3.06, 4.587, 20.819], [8.306, 8.174, 20.432], [3.6, 8.829, 16.38], [3.135, 0.684, 19.254], [10.373, 8.154, 19.143], [8.259, 8.552, 22.64], [2.935, 4.265, 17.089], [1.249, 5.831, 22.832], [10.0, 9.967, 23.126], [1.251, 8.552, 22.64], [1.363, 3.338, 20.52], [9.839, 1.042, 17.069], [10.004, 8.599, 24.602], [2.999, 8.601, 24.596], [8.249, 2.056, 24.218], [2.997, 3.353, 24.588], [5.006, 9.765, 18.844], [8.386, 2.609, 17.339], [9.998, 3.352, 24.593], [4.748, 0.582, 22.829], [1.106, 1.832, 19.129], [6.552, 2.022, 20.858], [6.484, 9.744, 21.013], [3.197, 9.782, 20.896], [4.807, 8.532, 20.501], [10.277, 0.834, 15.2], [4.751, 5.835, 22.825], [1.913, 9.689, 18.418], [6.497, 3.352, 24.584], [10.036, 3.853, 17.122], [2.997, 9.969, 23.122], [4.814, 3.204, 20.548], [3.004, 6.158, 24.641], [6.468, 4.568, 20.979], [8.251, 0.579, 22.834], [3.0, 1.571, 17.376], [1.208, 4.619, 18.949], [8.63, 1.696, 19.344], [2.999, 0.912, 24.644], [9.524, 7.188, 16.009], [1.247, 0.58, 22.835], [4.746, 3.308, 22.629], [6.499, 9.97, 23.121], [7.698, 4.069, 18.722], [6.501, 6.158, 24.64], [8.413, 6.53, 19.177], [8.255, 3.303, 22.632], [8.252, 5.832, 22.829], [6.695, 0.607, 19.382], [3.02, 5.614, 18.775], [4.748, 2.058, 24.214], [4.752, 7.305, 24.219], [10.0, 6.157, 24.645], [10.001, 4.718, 23.117], [6.776, 1.255, 17.447], [1.251, 7.304, 24.224], [6.49, 7.268, 20.565], [6.502, 8.6, 24.593], [10.054, 9.664, 21.03], [4.75, 8.557, 22.637], [6.497, 0.912, 24.642], [6.455, 5.876, 19.03], [1.11, 2.177, 15.338], [4.843, 2.788, 17.028], [6.952, 2.983, 14.77], [10.106, 6.016, 17.94], [8.258, 7.378, 13.556], [1.315, 10.371, 12.898], [6.952, 3.735, 16.358], [8.532, 1.958, 15.034], [10.148, 10.435, 18.922], [8.007, 9.528, 18.914], [3.039, 2.066, 20.745], [3.726, 6.924, 12.16], [8.842, 8.243, 14.937], [5.784, 8.793, 16.985], [9.71, 9.569, 13.866], [9.982, 6.949, 21.299], [6.317, 6.856, 17.338], [1.797, 7.008, 17.46], [0.688, 7.937, 20.746], [0.854, 9.474, 15.979], [7.621, 9.084, 15.644], [2.036, 8.71, 16.98], [5.406, 2.292, 14.919], [4.887, 1.767, 19.091]]}, "structure_after_r2SCAN": {"cell_angstrom": [10.5, 10.5, 30.0], "elements": "O O O Si O O Si O O Si Si Si O O Si Si O Si O Si O Si Si Si O O Si O Si O O O Si Si O O Si O O Si O O Si O O O O O O O O O O Si O Si Si O O Si O O O O O O O O Si O O O O O O O Hf Hf Hf Hf Hf Hf O Hf O Hf O O O O Hf O Hf O O O Hf O O Hf O O O O O O Hf Hf O O O O Hf Hf O O O O O O O O O O Hf O O O O O Hf Hf Hf Hf O Hf O Hf O O O O O Hf O Dy V Dy O O O O Dy O O O V Dy O O O O V O O V O O", "tags": "100100001000001110111101111100100010100001000010111100110001100001110101211222212111111212221122221122111111212121212111212221212211222212121221111111111111111111111111", "positions_angstrom": [[7.173, 4.307, 13.745], [1.394, 6.51, 7.61], [8.62, 4.161, 5.352], [0.418, 6.564, 11.218], [8.257, 10.079, 8.892], [5.277, 7.773, 5.824], [3.845, 8.242, 6.392], [9.301, 0.424, 6.79], [5.039, 8.372, 10.328], [4.896, 7.31, 9.103], [1.675, 0.043, 8.978], [8.517, 4.153, 8.48], [9.757, 8.275, 7.524], [2.667, 0.768, 7.941], [8.403, 9.97, 10.531], [7.065, 2.248, 11.15], [5.741, 2.366, 12.083], [6.628, 7.547, 6.678], [4.24, 5.977, 9.786], [2.7, 0.242, 12.004], [4.06, 2.241, 10.099], [7.335, 7.561, 12.307], [4.367, 3.67, 6.395], [4.613, 8.31, 11.904], [9.922, 10.024, 11.152], [9.803, 5.538, 11.809], [8.346, 4.956, 11.366], [0.528, 7.863, 12.228], [2.022, 5.938, 6.227], [6.277, 7.185, 8.245], [7.885, 8.548, 11.136], [3.202, 4.806, 6.26], [3.911, 0.792, 6.93], [8.727, 9.536, 7.442], [6.567, 2.578, 9.638], [3.847, 7.892, 7.996], [0.128, 9.416, 12.488], [3.892, 2.138, 5.972], [4.679, 3.568, 7.984], [0.535, 7.675, 8.33], [0.061, 2.708, 6.521], [8.167, 3.346, 11.607], [7.195, 4.681, 6.023], [7.486, 8.92, 6.61], [1.434, 8.998, 8.574], [0.747, 5.16, 5.51], [4.492, 7.204, 19.334], [3.81, 9.864, 6.149], [10.508, 7.124, 9.759], [7.625, 0.732, 11.189], [5.942, 8.196, 12.814], [3.171, 1.725, 12.424], [7.202, 4.192, 7.56], [10.064, 4.243, 6.172], [7.199, 6.056, 11.746], [3.425, 5.706, 11.189], [5.148, 2.332, 8.913], [7.341, 6.294, 5.961], [0.371, 0.977, 8.777], [4.21, 2.698, 11.654], [2.26, 0.09, 10.466], [2.702, 7.331, 5.638], [9.688, 4.899, 7.623], [8.979, 2.593, 8.597], [5.714, 4.137, 5.545], [1.813, 5.763, 11.053], [2.065, 7.215, 20.296], [8.304, 5.035, 9.762], [9.943, 1.676, 7.645], [3.85, 4.269, 11.796], [5.21, 1.019, 7.926], [3.847, 9.653, 12.321], [10.104, 1.145, 24.708], [4.957, 4.641, 18.872], [10.098, 4.254, 21.015], [1.355, 3.538, 22.692], [3.107, 4.955, 23.174], [1.354, 2.292, 24.28], [8.36, 7.537, 24.283], [1.547, 3.115, 17.234], [6.607, 4.956, 23.173], [8.232, 3.545, 20.594], [3.168, 4.805, 20.86], [8.425, 8.405, 20.501], [3.662, 9.035, 16.438], [3.234, 0.908, 19.322], [10.48, 8.374, 19.218], [8.366, 8.786, 22.701], [3.038, 4.447, 17.133], [1.356, 6.066, 22.893], [10.107, 10.201, 23.186], [1.358, 8.787, 22.7], [1.47, 3.555, 20.579], [9.912, 1.248, 17.134], [10.11, 8.833, 24.663], [3.106, 8.835, 24.656], [8.356, 2.29, 24.278], [3.104, 3.588, 24.649], [5.128, 9.969, 18.893], [8.489, 2.837, 17.408], [10.105, 3.586, 24.654], [4.855, 0.817, 22.89], [1.213, 2.034, 19.192], [6.657, 2.26, 20.918], [6.578, 9.991, 21.073], [3.294, 10.0, 20.939], [4.922, 8.759, 20.568], [10.344, 0.964, 15.286], [4.858, 6.07, 22.885], [2.006, 9.902, 18.469], [6.604, 3.586, 24.644], [10.144, 4.049, 17.171], [3.104, 10.203, 23.182], [4.924, 3.426, 20.606], [3.111, 6.392, 24.702], [6.572, 4.804, 21.03], [8.358, 0.813, 22.894], [3.111, 1.771, 17.43], [1.319, 4.81, 18.99], [8.741, 1.927, 19.412], [3.106, 1.147, 24.705], [9.659, 7.283, 16.033], [1.354, 0.815, 22.895], [4.853, 3.543, 22.69], [6.605, 10.204, 23.182], [7.808, 4.303, 18.772], [6.608, 6.393, 24.701], [8.518, 6.756, 19.246], [8.362, 3.538, 22.692], [8.358, 6.066, 22.89], [6.807, 0.836, 19.453], [3.133, 5.813, 18.841], [4.854, 2.293, 24.274], [4.859, 7.539, 24.28], [10.106, 6.391, 24.706], [10.107, 4.953, 23.178], [6.874, 1.477, 17.505], [1.358, 7.538, 24.284], [6.608, 7.514, 20.634], [6.609, 8.835, 24.654], [10.158, 9.894, 21.089], [4.857, 8.792, 22.698], [6.603, 1.146, 24.702], [6.554, 6.12, 19.11], [1.177, 2.299, 15.396], [4.95, 3.009, 17.098], [7.069, 3.13, 14.83], [10.221, 6.198, 18.031], [8.299, 7.451, 13.614], [1.384, 10.373, 12.88], [7.069, 3.945, 16.384], [8.61, 2.1, 15.067], [10.253, 10.656, 18.993], [8.136, 9.766, 18.994], [3.147, 2.294, 20.808], [3.771, 6.955, 12.167], [8.938, 8.326, 14.979], [5.858, 9.053, 17.019], [9.775, 9.649, 13.887], [10.082, 7.184, 21.373], [6.372, 7.129, 17.434], [1.886, 7.208, 17.534], [0.795, 8.16, 20.812], [0.876, 9.632, 16.059], [7.77, 9.201, 15.73], [2.106, 8.902, 17.052], [5.508, 2.468, 14.974], [4.986, 1.978, 19.156]]}, "notes_on_the_results": {"known_limit": "Where our DFT code holds a lanthanide's 4f shell in the core, it uses pslibrary's PAW files with an added f projector. That projector was set by agreement with VASP, so a repeat in VASP isn't wholly independent. "}, "run_times": ["melt and quench of 2 cells with the learned potential PET-MAD, 64 runs (168 atoms): 2,543 to 5,725 s each on 4 vCPUs (AMD EPYC, Intel Xeon).", "r²SCAN relaxation in our DFT code, 128 runs (168 atoms): 115 to 1,198 s each on 16 vCPUs (AMD EPYC, Intel Xeon).", "HSE06 single point in our DFT code, 4 runs (168 atoms): 693 to 1,513 s each on 16 vCPUs (AMD EPYC, Intel Xeon)."]}